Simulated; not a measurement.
{"formula": "KAgPu2Cl8", "space_group": "P2/m", "property": "magnetic ground state among collinear orders", "method": {"name": "r²SCAN+rVV10", "program": "dft", "known_error": "On compounds of Ce, Yb and the actinides in our tests, it told rightly whether a magnet has a net moment or is an antiferromagnet in 29 of 41, and gave moments to 30 of 43 that have no magnetic order."}, "notes": ["The moments are spins alone, and a site's is that within a sphere whose radius is about 0.4 of its atom's shortest bond.", "The values with spin–orbit coupling rest on a further run, with no atom moved and the spins started along c. All the others leave it out. A small change in an actinide's spin doesn't show that the coupling matters little.", "A partly filled 5f shell has several states in r²SCAN, and a calculation can end in one that is up to 0.1 eV per atom above the lowest, with another gap and another ranking of the magnetic orders.", "The moments on plutonium are the spins alone, without the orbital moment, which opposes the spin and is usually as large or larger. The real moments on plutonium, and their order, may be quite different, or they may vanish. With five 5f electrons plutonium's real moment is about 1 μB at most, and with six it is zero, so a larger spin here doesn't mean a larger real moment.", "r²SCAN puts the filled 5f levels of plutonium too high and the empty ones too low, so the real gap may be much wider than r²SCAN's, as it was by 1.5 to 2 eV in our tests of three dioxides.", "With spin–orbit coupling a gap in r²SCAN+rVV10 is usually too narrow, so it needn't be nearer the real one than the gap without."], "caution": "Some of these results are doubtful; see the notes after them.", "values": {"magnetic_order": "antiferromagnetic", "kind_of_order_is_decided_in_this_method": true, "net_moment_μB_per_formula_unit": 0.0, "site_moments_μB": {"Pu": [4.69, -4.69]}, "with_spin_orbit": {"sizes_of_spin_moments_μB": {"Pu": 4.52}}, "without_it_on_the_same_k_points": {"sizes_of_spin_moments_μB": {"Pu": 4.69}}, "list_of_orders": [{"order": "spins opposed in all of the Pu–Pu pairs at 4.17 Å, all at 4.40 Å, none at 6.40 Å and all at 6.44 Å", "energy_meV_per_magnetic_atom": -1.4}, {"order": "the ground state's order (spins opposed in all of the Pu–Pu pairs at 4.17 Å, all at 4.40 Å, none at 6.40 Å and none at 6.44 Å)", "energy_meV_per_magnetic_atom": -1.3}, {"order": "spins opposed in all of the Pu–Pu pairs at 4.17 Å, all at 4.40 Å, all at 6.40 Å and all at 6.44 Å", "energy_meV_per_magnetic_atom": -1.3}, {"order": "spins opposed in all of the Pu–Pu pairs at 4.17 Å, all at 4.40 Å, all at 6.40 Å and none at 6.44 Å", "energy_meV_per_magnetic_atom": -1.2}, {"order": "parallel spins", "energy_meV_per_magnetic_atom": 0}]}, "structure": {"cell": {"a": 6.44, "b": 8.572, "c": 6.398, "beta": 93.37}, "sites": [["K", "1a", 0, 0, 0], ["Ag", "1b", 0, 0.5, 0], ["Pu", "2l", 0.5, 0.2569, 0.5], ["Cl", "2m", 0.2723, 0, 0.6232], ["Cl", "2n", 0.2663, 0.5, 0.6434], ["Cl", "4o", 0.2567, 0.2748, 0.1495]], "relaxed_in": "r²SCAN+rVV10", "starting_structure": "a calculated one from the Alexandria database"}, "ground_state": {"method": "r²SCAN+rVV10", "program": "dft", "energy_above_hull_meV_per_atom": 88}, "notes_on_the_results": {"notes": ["By their coarse meshes of k-points, the list's energies can be several meV off.", "Spins are opposed in all of the Pu–Pu pairs at 4.17 Å and in all at 4.40 Å. The spins form alternating (010) layers, 4.2 to 4.4 Å apart.", "This is the lowest state found from 16 collinear starts. The list's distances and energies, per Pu, are from rougher runs with fewer k-points, on the structure relaxed from parallel spins. With the full k-points, and relaxed only where that promised a gain, this state lies 1.3 meV per Pu below parallel spins. Relaxing this order promised next to no gain, so its structure is the one to which the parallel start relaxed. The list leaves out further states, from −0.8 up."]}}